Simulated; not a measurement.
{"formula": "KZnP", "space_group": "P6_3/mmc", "property": "Bader charges", "method": {"name": "r²SCAN, with Bader's analysis of the density", "program": "our DFT code", "known_error": "In our tests on over 100 crystals, our DFT code's and VASP's mean charges of an element differed by 0.01 e in the median, and by about 0.3 e at most, in perchlorates, where our DFT code's match a calculation with all the electrons."}, "notes": ["A Bader charge is not an oxidation state: in a salt it's usually smaller, and in an alloy it also counts how the atoms share the space.", "Our own script averages the atoms' charges, and gives any maximum of the density on a bond between two like atoms of a non-metal or metalloid to those atoms.", "The remaining notes are on the crystal's structure and ground state.", "The gap in r²SCAN is typically 20 to 30% too narrow, by our tests."], "structure": {"cell": {"a": 4.061, "c": 10.148}, "sites": [["K", "2a", 0, 0, 0], ["Zn", "2c", "1/3", "2/3", 0.25], ["P", "2d", "1/3", "2/3", 0.75]], "relaxed_in": "r²SCAN", "starting_structure": "a measured one from the Crystallography Open Database"}, "values": {"mean_charges_e": {"K": 0.77, "Zn": 0.44, "P": -1.21}, "mean_basin_volumes_Å3": {"K": 21.4, "Zn": 18.5, "P": 32.5}}, "ground_state": {"method": "r²SCAN", "program": "our DFT code", "energy_above_hull_meV_per_atom": 0, "magnetic_order": "none"}, "run_times": {"this_property": ["Our DFT code, r²SCAN single point with Bader charges (6 atoms, 324 k-points): 7 s on 4 vCPUs (AMD EPYC)."]}}